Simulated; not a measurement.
{"formula": "Rb2KMgF6", "space_group": "I4/m", "property": "relaxed structure and formation energy", "method": {"name": "r²SCAN", "program": "dft", "known_error": "On oxides and halides in our tests, it missed measured formation enthalpies by 0.07 eV per atom and volumes by 1% on average. Its competing phases and elements may have used any of our builds. Put on one zero, their energies agreed within 0.13 meV per atom in nine of ten, but about one magnetic run in fifty ended in another state."}, "notes": ["A learned potential took the relaxation's first steps, and DFT finished it. No distortion of lower symmetry was looked for, except any that an order of spins or orbitals brings, so the crystal may be unstable against one.", "The hull is built from a list of measured and predicted phases of these elements, in the same method. Most of those were relaxed by a learned potential and then loosely by DFT, which in a few left the potential's cell as it was.", "The states at the Fermi level are averaged over about 0.1 eV.", "A label such as F1 counts that element's sites, in the structure's order.", "The formation energy is relative to bcc Rb, bcc K, hcp Mg and F₂ molecules.", "Our list of phases has no other structure of this formula, so none was compared.", "r²SCAN can give a metal moments that are too large, or that the real one lacks, and can choose the wrong order."], "caution": "Some of these results are doubtful; see the notes after them.", "values": {"formation_energy_eV_per_atom": -2.897, "energy_above_hull_meV_per_atom": 83, "cohesive_energy_eV_per_atom": 3.83, "band_gap_eV": 0.0, "states_at_fermi_level_per_eV_per_atom": 1.27, "unenhanced_sommerfeld_coefficient_mJ_per_K2_per_mol_of_atoms": 2.99, "density_g_per_cm3": 3.3, "volume_Å3_per_atom": 17.55, "magnetic_order": "ferromagnetic", "kind_of_order_is_decided_in_this_method": false, "net_moment_μB_per_formula_unit": 1.0, "dimensions_of_bonding": 3, "is_polar": false, "nearest_neighbours_Å": {"Mg–F": 1.96, "K–F": 2.54, "Rb–F": 2.88}, "neighbours": {"Rb": "12 F (4 at 2.88, 4 at 3.13 and 4 at 3.50 Å) [distorted RbF₁₂ cuboctahedron]", "K": "6 F at 2.54 Å [KF₆ octahedron]", "Mg": "6 F (4 at 1.96 and 2 at 1.98 Å) [MgF₆ octahedron]", "F1": "1 Mg at 1.98 Å, 1 K at 2.54 Å and 4 Rb at 3.13 Å", "F2": "1 Mg at 1.96 Å, 1 K at 2.54 Å and 4 Rb (2 at 2.88 and 2 at 3.50 Å)"}, "shortest_distances_of_other_pairs_Å": {"Rb–K": 3.85, "Rb–Mg": 3.85}, "lowest_mixture_of_other_formulas": [{"formula": "K2MgF4", "space_group": "I4/mmm", "share_of_atoms": 0.35, "formation_energy_eV_per_atom": -3.397, "structure_is_from": "the Materials Project"}, {"formula": "Rb2MgF4", "space_group": "I4/mmm", "share_of_atoms": 0.35, "formation_energy_eV_per_atom": -3.368, "structure_is_from": "the Materials Project"}, {"formula": "RbF2", "space_group": "I4/mmm", "share_of_atoms": 0.3, "formation_energy_eV_per_atom": -2.038, "structure_is_from": "Alexandria"}], "energy_above_that_mixture_meV_per_atom": 83}, "structure": {"cell": {"a": 6.227, "c": 9.05}, "sites": [["Rb", "4d", 0, 0.5, 0.25], ["K", "2a", 0, 0, 0], ["Mg", "2b", 0, 0, 0.5], ["F", "4e", 0, 0, 0.281], ["F", "8h", 0.2321, 0.3346, 0]], "relaxed_in": "r²SCAN", "before_relaxation": {"source": "a calculated one from the Alexandria database", "space_group": "I4/m", "cell": {"a": 6.36, "c": 9.189}, "sites": [["Rb", "4d", 0, 0.5, 0.25], ["K", "2a", 0, 0, 0], ["Mg", "2b", 0, 0, 0.5], ["F", "4e", 0, 0, 0.2815], ["F", "8h", 0.2322, 0.3356, 0]]}}, "notes_on_the_results": {"notes": ["The magnetic order is undecided, since the lowest states are too close to rank with confidence.", "The crystal's carriers and moments are those of holes in its anions' p bands. A functional without exact exchange spreads such holes too far, and so can a hybrid on the same symmetric structure. A real crystal would probably trap them, on single anions or in bonds between two, and not be a magnetic metal."]}, "run_times": {"relaxation_and_ground_state": ["The learned potential PET-MAD, first guess at the structure, which DFT may not use (10 atoms): 10 s on 4 vCPUs (AMD EPYC).", "r²SCAN single point, 5 runs (10 atoms): from 7 s (144 k-points, light settings) to 53 s (144 k-points, spin-polarised, light settings) on 4 vCPUs (Intel Xeon), summing to 1.8 min.", "r²SCAN single point, 6 runs (spin-polarised): from 6 s (20 atoms, 72 k-points, light settings) to 39 s (20 atoms, 256 k-points) on 16 vCPUs (Intel Xeon), summing to 87 s.", "r²SCAN relaxation, 2 runs (spin-polarised, 5 steps): 19 s (10 atoms, 6×6×6 k-mesh) and 1.9 min (20 atoms, 256 k-points) on 16 vCPUs (Intel Xeon).", "r²SCAN single point with band energies, 2 runs (10 atoms, 8×8×8 k-mesh, spin-polarised): 19 s (bands at 9 k-points) and 30 s (bands at 168 k-points) on 16 vCPUs (Intel Xeon).", "Together these used 80 vCPU-minutes."]}}